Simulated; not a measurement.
{"formula": "EuAu", "space_group": "Pnma", "property": "Bader charges", "method": {"name": "r²SCAN, with Bader's analysis of the density", "program": "our DFT code", "known_error": "In our tests on over 100 crystals, our DFT code's and VASP's mean charges of an element differed by 0.01 e in the median, and by about 0.3 e at most, in perchlorates, where our DFT code's match a calculation with all the electrons."}, "notes": ["A Bader charge is not an oxidation state: in a salt it's usually smaller, and in an alloy it also counts how the atoms share the space.", "Our own script averages the atoms' charges, and gives any maximum of the density on a bond between two like atoms of a non-metal or metalloid to those atoms.", "Electrons between the atoms, as in an electride, count as an atom's unless the density has a maximum there.", "The values leave out spin–orbit coupling.", "The remaining notes are on the crystal's structure and ground state.", "r²SCAN puts Eu's filled 4f levels too high, which narrows the gap of a compound of divalent Eu or closes it, and its volume can be 5% too small.", "r²SCAN can choose the wrong magnetic order in a metal."], "caution": "The crystal's structure or ground state is in some doubt; see the notes after the results.", "values": {"mean_charges_e": {"Eu": 1.29, "Au": -1.29}, "mean_basin_volumes_Å3": {"Eu": 21.8, "Au": 32.4}}, "structure": {"cell": {"a": 7.697, "b": 4.707, "c": 5.986}, "sites": [["Eu", "4c", 0.1826, 0.25, 0.1392], ["Au", "4c", 0.0402, 0.25, 0.6433]], "relaxed_in": "r²SCAN", "starting_structure": "a calculated one from the Materials Project"}, "ground_state": {"method": "r²SCAN", "program": "our DFT code", "energy_above_hull_meV_per_atom": 0, "magnetic_order": "ferromagnetic"}, "notes_on_the_results": {"notes": ["The remaining notes are on the crystal's structure and ground state.", "Spin–orbit coupling takes the ground state's density of states at the Fermi level from 0.70 to 1.00 per eV per atom. So large a change may come from a sharp peak, and is then unreliable."]}, "run_times": {"this_property": ["Our DFT code, r²SCAN single point with Bader charges (8 atoms, 504 k-points, spin-polarised): 52 s on 16 vCPUs (AMD EPYC)."]}}